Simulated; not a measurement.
{"formula": "La6RhO12", "space_group": "R-3", "property": "Bader charges", "method": {"name": "r²SCAN, with Bader's analysis of the density", "program": "our DFT code", "known_error": "In our tests on over 100 crystals, our DFT code's and VASP's mean charges of an element differed by 0.01 e in the median, and by about 0.3 e at most, in perchlorates, where our DFT code's match a calculation with all the electrons."}, "notes": ["Sites are numbered by element in the order of the structure's list, and are given only where an element's atoms differ by 0.05 e or more.", "A Bader charge is not an oxidation state: in a salt it's usually smaller, and in an alloy it also counts how the atoms share the space.", "Our own script averages the atoms' charges, and gives any maximum of the density on a bond between two like atoms of a non-metal or metalloid to those atoms.", "The remaining notes are on the crystal's structure and ground state.", "r²SCAN can choose the wrong magnetic order, or give one to a crystal that really has none."], "caution": "The crystal's structure or ground state is in some doubt; see the notes after the results.", "structure": {"cell": {"a": 10.286, "c": 9.934}, "sites": [["La", "18f", 0.0486, 0.2566, 0.6489], ["Rh", "3a", 0, 0, 0], ["O", "18f", 0.0381, 0.2281, 0.4052], ["O", "18f", 0.0428, 0.178, 0.894]], "relaxed_in": "r²SCAN", "starting_structure": "a calculated one from the Alexandria database"}, "values": {"mean_charges_e": {"La": 2.13, "Rh": 1.99, "O": -1.23}, "charges_of_unlike_sites_e": {"O1": -1.36, "O2": -1.1}, "mean_basin_volumes_Å3": {"La": 18.9, "Rh": 10.2, "O": 15.0}}, "ground_state": {"method": "r²SCAN", "program": "our DFT code", "energy_above_hull_meV_per_atom": 45, "magnetic_order": "ferromagnetic", "kind_of_order_is_decided_in_this_method": false}, "notes_on_the_results": {"notes": ["The remaining notes are on the crystal's structure and ground state.", "The magnetic order is undecided, since the lowest states are too close to rank with confidence.", "The gap depends on the order: in r²SCAN and on the same k-points, another state, with opposed spins and no net moment, has a gap that is 0.06 eV wider.", "Without a U, the gap in r²SCAN of a compound with moments on an open d shell can be several times too narrow.", "The ground state leaves out spin–orbit coupling, which is strong on Rh, and can change or remove the moments, and with them the order and any gap."]}, "run_times": {"this_property": ["Our DFT code, r²SCAN single point with Bader charges (19 atoms, 160 k-points, spin-polarised): 28 s on 16 vCPUs (AMD EPYC)."]}}